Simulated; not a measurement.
{"formula": "PdTeS", "space_group": "P3m1", "property": "optical response and colour of a metal", "method": {"name": "r²SCAN+rVV10", "program": "dft", "known_error": "In our tests on 21 metals, its reflectance near 633 nm missed the measured one by 4 percentage points in the median, but by 19 to 28 in copper, TiN and AuAl₂, and in an earlier test by 38 in VN."}, "notes": ["The spectrum is that of independent particles, without local fields or spin–orbit coupling. The free electrons' damping isn't calculated, but taken as 0.1 eV. The transitions between bands are smeared by 0.1 eV, and their lifetimes, which would smooth peaks and dips, are left out.", "A reflectance is a flat surface's at normal incidence, and the colour is that of its mirror reflection in daylight. They and ε are means over polarisations. The film is free-standing and has that mean ε, and the sunlight is AM1.5G. The sphere is far smaller than the wavelength, and a value for a range is a mean over photon energy.", "Local fields would change ε most for light polarised perpendicular to its layers.", "The lowest plasmon is taken as the first energy at which ε₁ rises through zero with an ε₂ under 2, or under 5 if that zero is sharp. The strongest peak of energy loss can lie far higher. Over 8 eV ε₁ often grazes zero, so the plasmon can be many eV wide, and another zero could have counted. Its energy hasn't been tested against measurement."], "values": {"unscreened_plasma_energy_of_free_electrons_eV": 4.41, "least_unscreened_plasma_energy_over_polarisations_eV": 4.09, "polarisation_of_plasmon_and_onset": "across c", "lowest_plasmon_eV": 19.77, "interband_onset_eV": null, "reflectance_percent": {"450 nm": 71, "550 nm": 73, "633 nm": 73, "650 nm": 72}, "permittivity_at_633_nm": {"ε1": -19, "ε2": 33}, "interband_ε2": {"0.5 eV": 61, "0.75 eV": 63, "1 eV": 54, "1.25 eV": 45, "1.5 eV": 43, "2 eV": 30, "3 eV": 8.4, "5 eV": 2.5}, "plasmonic_quality_−ε1/ε2_at_633_nm": 0.57, "colour_CIELAB": {"L*": 88, "a*": -1, "b*": 1, "C*": 1}, "sunlight_absorbed_by_an_opaque_piece_percent": 30, "daylight_through_a_10_nm_film_percent": 16, "width_of_hyperbolic_range_eV": 0.0, "absorption_of_a_small_sphere_in_water_um2_per_um3": {"400 to 700 nm": 12, "700 to 1350 nm": 3.2}, "mean_interband_ε2_from_800_to_2500_nm": 53}, "structure": {"cell": {"a": 3.82, "c": 4.837}, "sites": [["Pd", "1a", 0, 0, 0], ["Te", "1b", "1/3", "2/3", 0.2992], ["S", "1c", "2/3", "1/3", 0.7559]], "relaxed_in": "r²SCAN+rVV10", "starting_structure": "a calculated one from the Alexandria database"}, "ground_state": {"method": "r²SCAN+rVV10", "program": "dft", "energy_above_hull_meV_per_atom": 54, "magnetic_order": "none"}, "notes_on_the_results": {"notes": ["The free electrons' plasma energy is 4.41 eV (4.6 across c and 4.1 along c). The plasmon is given for light polarised across c, where the crystal conducts best. That polarisation's ε₁ first rises through zero at 0.54 eV, but with an ε₂ of 84 that is too damped to count as a plasmon. The lowest zero that is sharp, or has little loss, is the plasmon at 19.77 eV.", "Up to 8 eV, the mean ε₂ of the transitions between bands has a local peak of 62 at 0.7 eV. For light polarised across c, the ε₂ of the transitions between bands is already over 1 at 0.3 eV, the lowest energy that is looked at, so no onset is given. A clear window, in which it stays under 1 just above the plasmon, is looked for only where the plasmon lies under 5 eV.", "At 633 nm, depending on the polarisation, it reflects 75% across c and 68% along c, a contrast of 7 points.", "Between 0.5 and 5 eV, a small sphere of it in water absorbs with its most prominent peak at 4.81 eV, where its cross-section for each volume is 140 μm² per μm³ and ε is −2.0 + 2.6i for the polarisation that absorbs most. The sphere's plasmon needs ε₁ near −3.5 and a small ε₂.", "From 0.85 eV to 1.77 eV, ε₁ is negative for one polarisation and positive for another, and that is the widest of several such stretches. But to count as hyperbolic it has to be larger in size than ε₂ in both, and no such range is 0.05 eV wide. Within that stretch it comes nearest at 1.42 eV, where ε is −11 + 50i across c and 8.3 + 38i along c."]}, "run_times": {"this_property": ["r²SCAN+rVV10 single point with independent-particle optics (3 atoms, 972 k-points, 45 bands, k·p interpolation between the k-points): 17 s on 4 vCPUs (AMD EPYC)."]}}